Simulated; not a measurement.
{"formula": "Y3IrGa3Si2", "space_group": "P-62m", "property": "relaxed structure and formation energy", "method": {"name": "r²SCAN", "program": "dft", "known_error": "On alloys and other crystals with few anions or none in our tests, it missed measured formation enthalpies by 0.05 eV per atom and volumes by 1.5% on average. Its competing phases and elements may have used any of our builds. Put on one zero, their energies agreed within 0.13 meV per atom in nine of ten, but about one magnetic run in fifty ended in another state."}, "notes": ["A learned potential took the relaxation's first steps, and DFT finished it. No distortion of lower symmetry was looked for, except any that an order of spins or orbitals brings, so the crystal may be unstable against one.", "The values with spin–orbit coupling rest on a further run, with no atom moved. All the others leave it out.", "The hull is built from a list of measured and predicted phases of these elements, in the same method. Most of those were relaxed by a learned potential and then loosely by DFT, which in a few left the potential's cell as it was.", "In our tests the cohesive energies of 22 transition metals missed by 0.4 eV per atom on average, and a compound carries its elements' errors in proportion.", "The states at the Fermi level are averaged over about 0.1 eV.", "The formation energy is relative to hcp Y (ferromagnetic in r²SCAN, unlike the real metal; the moments lower that metal by about 40 meV per Y atom), fcc Ir, α-Ga and diamond Si.", "Our list of phases has no other structure of this formula, so none was compared."], "structure": {"cell": {"a": 6.89, "c": 4.195}, "sites": [["Y", "3f", 0.4143, 0, 0], ["Ir", "1a", 0, 0, 0], ["Ga", "3g", 0.7648, 0, 0.5], ["Si", "2d", "1/3", "2/3", 0.5]], "relaxed_in": "r²SCAN", "before_relaxation": {"source": "a calculated one from the Alexandria database", "space_group": "P-62m", "cell": {"a": 6.936, "c": 4.201}, "sites": [["Y", "3f", 0.4143, 0, 0], ["Ir", "1a", 0, 0, 0], ["Ga", "3g", 0.7633, 0, 0.5], ["Si", "2d", "1/3", "2/3", 0.5]]}}, "values": {"formation_energy_eV_per_atom": -0.851, "energy_above_hull_meV_per_atom": 62, "cohesive_energy_eV_per_atom": 5.0, "band_gap_eV": 0.0, "states_at_fermi_level_per_eV_per_atom": 0.22, "unenhanced_sommerfeld_coefficient_mJ_per_K2_per_mol_of_atoms": 0.51, "density_g_per_cm3": 6.97, "volume_Å3_per_atom": 19.16, "magnetic_order": "none", "formation_energy_with_spin_orbit_eV_per_atom": -0.849, "band_gap_with_spin_orbit_eV": 0.0, "states_at_fermi_level_with_spin_orbit_per_eV_per_atom": 0.22, "dimensions_of_bonding": 3, "is_polar": false, "nearest_neighbours_Å": {"Ir–Ga": 2.65, "Ga–Si": 2.7, "Y–Ir": 2.85}, "neighbours": {"Y": "1 Ir at 2.85 Å, 4 Si at 2.95 Å, 6 Ga (2 at 3.20 and 4 at 3.25 Å) and 4 Y at 3.59 Å", "Ir": "6 Ga at 2.65 Å and 3 Y at 2.85 Å", "Ga": "2 Ir at 2.65 Å, 2 Si at 2.70 Å, 2 Ga at 2.81 Å and 6 Y (2 at 3.20 and 4 at 3.25 Å)", "Si": "3 Ga at 2.70 Å and 6 Y at 2.95 Å"}, "shortest_distances_of_other_pairs_Å": {"Si–Si": 3.98}, "lowest_mixture_of_other_formulas": [{"formula": "YGa2", "space_group": "P6/mmm", "share_of_atoms": 0.5, "formation_energy_eV_per_atom": -0.773, "structure_is_from": "the Materials Project"}, {"formula": "YIr2Si2", "space_group": "I4/mmm", "share_of_atoms": 0.278, "formation_energy_eV_per_atom": -1.175, "structure_is_from": "the Materials Project"}, {"formula": "YSi", "space_group": "Cmcm", "share_of_atoms": 0.222, "formation_energy_eV_per_atom": -0.9, "structure_is_from": "the Materials Project"}], "energy_above_that_mixture_meV_per_atom": 62}, "notes_on_the_results": {"notes": ["No lower state came from starting with parallel spins."]}, "run_times": {"relaxation_and_ground_state": ["The learned potential PET-MAD, first guess at the structure, which DFT may not use (9 atoms): 13 s on 4 vCPUs (AMD EPYC).", "r²SCAN single point, 5 runs (9 atoms): from 11 s (225 k-points, light settings) to 21 s (588 k-points) on 4 vCPUs (AMD EPYC), summing to 78 s.", "r²SCAN relaxation (9 atoms, 324 k-points, 5 steps): 15 s on 4 vCPUs (AMD EPYC).", "r²SCAN single point with band energies (9 atoms, 360 k-points, bands at 134 k-points): 11 s on 16 vCPUs (AMD EPYC).", "r²SCAN single point with density of states (9 atoms, 175 k-points, 1,400-point k-mesh for the density of states): 17 s on 4 vCPUs (AMD EPYC).", "r²SCAN+SOC single point with density of states (9 atoms, 175 k-points, 1,400-point k-mesh for the density of states): 19 s on 16 vCPUs (AMD EPYC).", "Together these used 16 vCPU-minutes."]}}